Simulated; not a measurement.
{"formula": "Ca3(BO3)2", "space_group": "R-3c", "property": "point defect", "of": {"defect": "B vacancy"}, "method": {"name": "HSE06 supercell at one k-point, with the atoms held where r²SCAN left them after a search in PBEsol, and corrected for its size", "program": "VASP 6.6.1, with our DFT code for the band gap and the permittivities, and pydefect 0.10.1 for the correction"}, "notes": ["Charges from +3 to −3 were calculated, in a supercell of 88 atoms whose images lie 10.7 Å apart. There, at one mean-value k-point, away from Γ, VASP relaxed 34 defect structures with PBEsol, and then, with r²SCAN, the best at each charge that the defect held. A relaxation stops, often at its first step in the second functional, once it is predicted to gain under 4 meV more in the first or 8 meV in the second, and that gain is counted. One that runs out of steps may have up to 50 meV left. The size correction (after Kumagai and Oba) uses a static permittivity of 9.1 to 12.4 by axis.", "VASP then ran HSE06 on six of the defect's structures and on the perfect cell, with the atoms held. Those are the states that were stable in r²SCAN or might become so, and the hybrid hasn't tested any other charge. The valence-band top is the perfect cell's highest level, moved by r²SCAN's step from its k-point to the true top, and the gap of 6.8 eV is HSE06's by our DFT code.", "At a charge of −1 or above, the vacancy's holes can bond the anions around it in many ways. So further starting structures brought those anions together, or moved one towards the empty site. The most promising new structures, if any, were also relaxed in r²SCAN, and count where it finds them clearly lower. A still lower one isn't ruled out.", "Only the nearest neighbours are listed, so longer bonds may be left out.", "The remaining notes are on the crystal's structure and ground state.", "The gap in r²SCAN is typically 20 to 30% too narrow, by our tests."], "caution": "Some of these results are doubtful; see the notes after them.", "values": {"host_band_gap_eV": 6.75, "stable_charges": [2, 1, -1, -3], "transition_levels": [{"charges": "+2/+1", "above_valence_band_eV": 0.76, "below_conduction_band_eV": 6.0}, {"charges": "+1/-1", "above_valence_band_eV": 2.49, "below_conduction_band_eV": 4.26}, {"charges": "-1/-3", "above_valence_band_eV": 3.2, "below_conduction_band_eV": 3.56}]}, "structure": {"cell": {"a": 8.624, "c": 11.773}, "sites": [["Ca", "18e", 0.3586, 0, 0.25], ["B", "12c", 0, 0, 0.1174], ["O", "36f", 0.0129, 0.1663, 0.385]], "relaxed_in": "r²SCAN", "starting_structure": "a measured one from the Crystallography Open Database"}, "ground_state": {"method": "r²SCAN", "program": "our DFT code", "energy_above_hull_meV_per_atom": 0, "magnetic_order": "none"}, "notes_on_the_results": {"notes": ["As the Fermi level rises through the gap, the defect's charge goes from +2 to +1, then −1, then −3. (+2/+1) lies 0.76 eV above the valence-band top and 6.00 eV below the conduction-band bottom. (+1/−1) lies 2.49 eV above the valence-band top and 4.26 eV below the conduction-band bottom. It takes more than one electron at once (negative U), and there the charge 0 lies 0.20 eV higher. (−1/−3) lies 3.20 eV above the valence-band top and 3.56 eV below the conduction-band bottom. It takes more than one electron at once (negative U), and there the charge −2 lies 0.16 eV higher.", "Counting from the valence-band top, the study from r²SCAN's energies, in the same gap, has (+2/+1) at 0.76 eV; (+1/0) at 2.35 eV; (0/−1) at 2.35 eV; (−1/−2) at 3.06 eV; (−2/−3) at 3.14 eV.", "At a charge of −3, its 3 nearest O (at first 1.38 Å away) move about 0.55 Å outwards. At a charge of −1, its 3 nearest O (at first 1.38 Å away) move by up to 0.8 Å outwards and 0.4 Å inwards, and two O have formed a bond of 1.51 Å. At a charge of +1, one O atom nearby moves 1.3 Å, into the empty site, and then has 2 O at 1.46 Å. At a charge of +2, with one unpaired electron and 96% of the atoms' spin on three O, one O atom nearby moves 1.3 Å, into the empty site, and then has 2 O at 1.35 Å.", "At a charge of +2, HSE06 leaves a force of 1.0 eV/Å, net of any in the perfect cell, on an atom, so that state might gain up to some tenths of an eV by relaxing.", "In the study in r²SCAN, the last hole at a charge of +2 is bound hardly more deeply, if at all, than one that traps itself in the perfect crystal, which gains 0.70 eV with its self-interaction avoided. So it may belong or pass to the host, and that charge may not be stable. HSE06 often makes so wide a gap too narrow, by a few tenths of an eV or, in the widest, by over 2 eV, so levels may lie further from one edge or both than is given, and one just inside the true gap may be missed.", "The remaining notes are on the crystal's structure and ground state.", "Learned potentials relaxed some other structures of this formula and put them higher, and DFT didn't calculate them, so one may still be lower."], "on_the_method": {"known_error": "This sort of defect wasn't checked systematically, but donors' levels deeper than 0.1 eV were 0.3 eV from measured ones on average, and anion vacancies' 0.5 eV."}}, "run_times": {"this_property": ["Our DFT code, r²SCAN single point (22 atoms, 50 k-points): 4 s on 4 vCPUs (AMD EPYC 9R45).", "Our DFT code, HSE06 single point with band energies (22 atoms, 3×3×3 k-mesh, bands at 1 k-point): 49 s on 16 vCPUs (AMD EPYC).", "Our DFT code, r²SCAN single point with band energies (22 atoms, 108 k-points, bands at 4 k-points): 10 s on 4 vCPUs (AMD EPYC).", "Our DFT code, r²SCAN DFPT Γ-point phonons, permittivity and Born charges with their ground state (22 atoms, 50 k-points, further k-points of its own for the field's response): 35 s on 16 vCPUs (AMD EPYC).", "pydefect, finite-size charge corrections, 42 runs: 2 to 4 s each on 4 vCPUs, summing to 2.0 min.", "Its runs, timed or not, include those on the perfect crystal, and the semilocal search for the defect's structures."]}}